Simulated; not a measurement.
{"formula": "PdCl2", "space_group": "Pnnm", "property": "band gap under pressure", "method": {"name": "r²SCAN+rVV10, from cells of slightly less and more volume with the shape and atoms relaxed, at 0 K", "program": "dft", "known_error": "In our tests of r²SCAN on nine mostly stiff crystals without moments, the gap's dE/d ln V was on average 1.0 eV from the measured one and its dE/dP 7 meV per GPa, though a soft crystal's error per GPa can be many times that."}, "notes": ["Its molecules, chains or layers are only weakly bound to one another, so the modulus, and any slope per GPa, is rough.", "The remaining notes are on the crystal's structure and ground state.", "A real form can lie above another if it is made at high pressure or temperature. DFT can also misrank two forms, as r²SCAN puts rutile above anatase, and hcp Co above bcc."], "caution": "Some of these results are doubtful; see the notes after them.", "values": {"gap_slope_with_pressure_meV_per_GPa": -26.4, "gap_slope_with_log_volume_eV": 0.45, "least_direct_gap_slope_with_log_volume_eV": 0.75, "hydrostatic_bulk_modulus_GPa": 17.2}, "structure": {"cell": {"a": 3.676, "b": 10.851, "c": 3.374}, "sites": [["Pd", "2a", 0, 0, 0], ["Cl", "4g", 0.3323, 0.3654, 0]], "relaxed_in": "r²SCAN+rVV10", "starting_structure": "a calculated one from the Materials Project"}, "ground_state": {"method": "r²SCAN+rVV10", "program": "dft", "energy_above_hull_meV_per_atom": 36, "band_gap_eV": 0.97, "magnetic_order": "none"}, "notes_on_the_results": {"notes": ["With 2% less and more volume (steps of 0.02 in ln V), and the shape and atoms relaxed, the pressure changes by +0.37 and −0.31 GPa, which is a bulk modulus of 17.2 GPa. Each 1% of volume changes a by 0.47%, b by 0.50% and c by 0.03%.", "The r²SCAN+rVV10 gap changes by −9 meV when squeezed and by +10 meV when stretched, so dE/d ln V is 0.45 eV and dE/dP is −26.4 meV per GPa.", "The least direct gap changes by −15 meV when squeezed and by +15 meV when stretched, so its dE/d ln V is 0.75 eV and its dE/dP is −44.0 meV per GPa.", "A slope of under 1 eV in the volume is within the method's error, so even its sign is unsure.", "The remaining notes are on the crystal's structure and ground state.", "The crystal's relaxation began in space group P2/m with 6 atoms in the primitive cell, and ended within 0.03 Å of the higher symmetry of space group Pnnm.", "The crystal lies 36 meV per atom above another structure of this formula, one from the Materials Project in space group P2_1/c.", "In our tests on compounds of Rh, Ir, Pd, Pt or Au with oxygen or a halogen, so narrow a gap in r²SCAN+rVV10 was typically 45 to 65% narrower than HSE06's, which may itself be too wide."]}, "run_times": {"this_property": ["r²SCAN+rVV10 relaxation in a fixed cell, 8 runs (6 atoms, 300 k-points): from 6 s (3 steps) to 22 s (1 step) on 16 vCPUs, summing to 75 s.", "r²SCAN+rVV10 single point with band energies, 3 runs (6 atoms, bands at 60 k-points): from 9 s (80 k-points) to 9 s (72 k-points) on 4 vCPUs (AMD EPYC), summing to 27 s.", "Together these used 22 vCPU-minutes."]}}